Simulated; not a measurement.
{"formula": "NbO2", "space_group": "P4_2/mnm", "property": "core-level shift in X-ray photoemission", "of": {"line": "O 1s", "reference": "IrO₂, in space group 136"}, "method": {"name": "r²SCAN without spin–orbit coupling, with a core electron lifted to the Fermi level on one atom in a supercell of 48 atoms, and the valence electrons relaxed (ΔSCF). Our own script subtracts the reference crystal's result", "program": "VASP 6.6.1", "known_error": "In our tests on 43 lines of metals it missed the measured shifts by 0.3 eV on average, and Pd's and Pt's in intermetallics were about 0.6 too high."}, "notes": ["A positive shift is a higher binding energy than the reference's. The initial-state part is from the level's depth in the ground state, and the screening part is positive where the hole is screened less well than in the reference. Satellites, vibrations and surfaces are left out.", "The level's depth is from the crystal's own cell, and the screening part from two runs of the supercell with the same settings, with the hole and without. There the hole's atom is a species of its own, and the others may have softer PAW files.", "The reference was calculated at its measured structure.", "The remaining notes are on the crystal's structure and ground state.", "A real form can lie above another if it is made at high pressure or temperature. DFT can also misrank two forms, as r²SCAN puts rutile above anatase, and hcp Co above bcc."], "structure": {"cell": {"a": 4.94, "c": 2.895}, "sites": [["Nb", "2a", 0, 0, 0], ["O", "4f", 0.2873, 0.2873, 0]], "relaxed_in": "r²SCAN", "starting_structure": "a calculated one from the Materials Project"}, "values": {"binding_energy_from_the_fermi_level_eV": 530.44, "binding_energy_shift_eV": 0.44, "initial_state_part_eV": -0.09, "screening_part_eV": 0.53, "counted_from": "the Fermi level", "reference_counted_from": "the Fermi level"}, "ground_state": {"method": "r²SCAN", "program": "our DFT code", "energy_above_hull_meV_per_atom": 51, "magnetic_order": "none"}, "notes_on_the_results": {"notes": ["The remaining notes are on the crystal's structure and ground state.", "The crystal lies 51 meV per atom above another structure of this formula, one from the Materials Project in space group I4_1/a."]}, "run_times": {"this_property": ["VASP, r²SCAN ground state with its core levels, 2 runs (6 atoms): 37 s (1,176 k-points) and 61 s (1,408 k-points) on 16 vCPUs (AMD EPYC).", "VASP, r²SCAN ΔSCF core-level binding energy from a ground state and a core-hole run, 2 runs (48 atoms, 75 k-points): 9.3 to 15 min each on 16 vCPUs (Intel Xeon).", "Together these used 6.9 vCPU-hours.", "Its runs, timed or not, include those on its reference."]}}